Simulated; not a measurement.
{"material": "monolayer PbI₂ on TiTe₂", "family": "contacts to monolayer semiconductors", "design": {"channel": "PbI2", "contact": "TiTe2", "face": null}, "system": "monolayer PbI₂ on TiTe₂", "channel": "PbI₂", "contact": "TiTe₂", "contact_structure": "1T", "contact_face": "(0001)", "method": "One unstrained sheet on a slab of the contact, relaxed in r²SCAN+rVV10 by our DFT code, with 0.1 eV of Gaussian smearing, from a structure that the learned potential PET-MAD had chosen and relaxed. The Fermi level and the electrostatic potential are from r²SCAN+rVV10 single points in our DFT code. The work of separation is from r²SCAN+rVV10 single points on the whole and its two parts, in our DFT code. The free sheet's HSE06 band edges, from our DFT code, with spin–orbit shifts from HSE06 runs with and without the coupling in our DFT code, are placed by the electrostatic potential at the sheet's innermost atoms. The values are the cells' weighted mean. The check against measurements used spin–orbit shifts from r²SCAN+rVV10 in VASP, and wasn't repeated with the shifts that are used here.", "check_against_measurements": {"summary": "Against published spectra of 18 monolayers on clean conductors (such as those of Bruix et al.), hole barriers were 0.20 eV off (root mean square, and 0.64 at worst), and the change from one channel to another 0.13 eV off, while three monolayer transistors' electron barriers (Xing et al. and Liu et al.) were 0.16 to 0.63 eV under the calculated ones. The change from one contact to another is much less sure: in those spectra it was 0.23 eV off, no better than predicting no change (0.20), and in devices, mostly of thicker flakes that were calculated as one sheet, it was 0.34 eV off against 0.42, a gain that rests on one laboratory's series, with only 5 of 14 large calculated changes measured at half their size or more. One more measured contact gave no result, as its relaxation didn't settle. A later comparison, with one spectrum each of MoSSe, WSSe, PtTe₂, phosphorene, arsenene and PbI₂ (such as that of Sakano et al.), was worse: their hole barriers were 0.38 eV off (0.73 for phosphorene), and a change of channel 0.41 eV, against 0.73 for predicting none. Beyond those, only the dichalcogenides of Mo and W, PtSe₂, InSe and GaSe were compared. The other properties, the metallic compounds and most of the other contacts weren't.", "properties": {"electron barrier": {"bar": "missed, with an error of 0.23 eV in a change of contact in spectra, against 0.20 for predicting no change, though it met the bar in devices and, over all the spectra, for a change of channel", "least_change_taken_as_resolved": "0.45 eV"}, "hole barrier": {"bar": "missed, with an error of 0.23 eV in a change of contact in spectra, against 0.20 for predicting no change, though it met the bar in devices and, over all the spectra, for a change of channel", "least_change_taken_as_resolved": "0.45 eV"}}, "failed": {"a barrier's change between two contacts, against spectra": "an error in a change of 0.23 eV, against a bar of 0.40 and 0.20 for predicting no change, though it beat that against devices"}}, "limits": "This is an ideal, clean and static contact to an undoped sheet, unlike a metal that is evaporated straight onto one. The free sheet's edges are moved rigidly, which leaves out the contact's screening of the gap and the mixing of their states. Barriers read from transistors can be far lower. Only pure Fe, Co and Ni have spin, and no charge density wave is looked for, though a contact's free top layer can relax into one. The sheet can shift one thin slab's work function by up to about 0.3 eV.", "definitions": "The electron barrier is the sheet's conduction edge less the Fermi level, and the hole barrier the Fermi level less its valence edge. The spacing is between the two facing planes of atoms. The work of separation parts the two without letting either relax.", "free_sheet": {"structure": "1T", "lattice_A": [4.556, 4.556], "ionisation_energy_eV": 6.732, "electron_affinity_eV": 4.278}, "values": {"electron_barrier_eV": 0.658, "hole_barrier_eV": 1.796, "work_function_of_slab_underside_eV": 5.031, "vacuum_level_change_on_adding_sheet_eV": -0.101, "rigid_work_of_separation_J_per_m2": 0.189, "spacing_between_outer_planes_A": 3.723}, "cells": [{"contact_thickness": "2 layers", "contact_strains": [0.0017, 0.0017], "area_A2": 161.77, "weight": 1, "values": {"electron_barrier_eV": 0.658, "hole_barrier_eV": 1.796, "work_function_of_slab_underside_eV": 5.031, "vacuum_level_change_on_adding_sheet_eV": -0.101, "rigid_work_of_separation_J_per_m2": 0.189, "spacing_between_outer_planes_A": 3.723}, "largest_force_eV_per_A": 0.022, "structure_from_learned_potential": {"cell_A": [[13.667, 0.0, 0.0], [-6.834, 11.836, 0.0], [0.0, 0.0, 31.603]], "symbols": ["I", "Pb", "I", "I", "Pb", "I", "I", "Pb", "I", "I", "Pb", "I", "I", "Pb", "I", "I", "Pb", "I", "I", "Pb", "I", "I", "Pb", "I", "I", "Pb", "I", "Te", "Te", "Te", "Te", "Te", "Te", "Te", "Te", "Te", "Te", "Te", "Te", "Te", "Ti", "Ti", "Ti", "Ti", "Ti", "Ti", "Ti", "Ti", "Ti", "Ti", "Ti", "Ti", "Ti", "Te", "Te", "Te", "Te", "Te", "Te", "Te", "Te", "Te", "Te", "Te", "Te", "Te", "Te", "Te", "Te", "Te", "Te", "Te", "Te", "Te", "Te", "Te", "Te", "Te", "Te", "Ti", "Ti", "Ti", "Ti", "Ti", "Ti", "Ti", "Ti", "Ti", "Ti", "Ti", "Ti", "Ti", "Te", "Te", "Te", "Te", "Te", "Te", "Te", "Te", "Te", "Te", "Te", "Te", "Te"], "positions_A": [[1.222, 4.983, 24.57], [1.26, 7.63, 22.699], [3.534, 6.32, 20.781], [-1.016, 8.975, 24.563], [-1.028, 11.592, 22.648], [1.26, 10.237, 20.778], [-3.313, 12.882, 24.544], [-3.335, 15.518, 22.659], [-1.065, 14.229, 20.758], [5.755, 5.008, 24.566], [5.783, 7.649, 22.692], [8.067, 6.378, 20.81], [3.518, 8.955, 24.603], [3.502, 11.57, 22.692], [5.768, 10.264, 20.78], [1.23, 12.924, 24.562], [1.205, 15.548, 22.671], [3.468, 14.192, 20.819], [10.336, 5.003, 24.555], [10.365, 7.651, 22.688], [12.665, 6.302, 20.837], [8.082, 8.933, 24.581], [8.07, 11.558, 22.672], [10.374, 10.274, 20.777], [5.8, 12.867, 24.574], [5.782, 15.498, 22.689], [8.053, 14.162, 20.788], [0.008, 0.018, 17.158], [3.678, 0.916, 17.178], [1.033, 3.673, 17.122], [-1.597, 6.373, 17.072], [-4.209, 9.078, 17.132], [7.388, 1.832, 17.148], [4.734, 4.556, 17.165], [2.075, 7.295, 17.155], [-0.54, 10.012, 17.152], [11.058, 2.761, 17.085], [8.433, 5.448, 17.093], [5.79, 8.184, 17.174], [3.166, 10.948, 17.171], [1.591, 1.518, 15.45], [5.266, 2.411, 15.467], [2.642, 5.159, 15.445], [-0.004, 7.892, 15.416], [-2.636, 10.618, 15.452], [8.944, 3.316, 15.39], [6.309, 6.053, 15.442], [3.684, 8.795, 15.479], [1.054, 11.517, 15.458], [-1.038, 4.248, 15.368], [-3.687, 6.971, 15.376], [7.357, 9.706, 15.457], [11.579, 0.598, 15.436], [-0.506, 2.11, 13.706], [3.167, 3.041, 13.74], [0.551, 5.787, 13.699], [-2.103, 8.526, 13.704], [-4.734, 11.235, 13.738], [6.816, 3.942, 13.72], [4.205, 6.694, 13.739], [1.594, 9.422, 13.735], [5.784, 0.309, 13.744], [10.51, 4.856, 13.67], [7.859, 7.601, 13.713], [5.256, 10.312, 13.74], [9.467, 1.192, 13.715], [0.0, 0.0, 10.424], [3.68, 0.91, 10.424], [1.051, 3.642, 10.424], [-1.577, 6.373, 10.424], [-4.205, 9.105, 10.424], [7.359, 1.821, 10.424], [4.731, 4.552, 10.424], [2.103, 7.284, 10.424], [-0.526, 10.015, 10.424], [11.039, 2.731, 10.424], [8.411, 5.463, 10.424], [5.782, 8.194, 10.424], [3.154, 10.926, 10.424], [1.577, 1.518, 8.715], [5.257, 2.428, 8.715], [2.628, 5.159, 8.715], [0.0, 7.891, 8.715], [-2.628, 10.622, 8.715], [8.936, 3.338, 8.715], [6.308, 6.07, 8.715], [3.68, 8.801, 8.715], [1.051, 11.533, 8.715], [-1.051, 4.249, 8.715], [-3.68, 6.98, 8.715], [7.359, 9.712, 8.715], [11.564, 0.607, 8.715], [-0.526, 2.124, 7.0], [3.154, 3.035, 7.0], [0.526, 5.766, 7.0], [-2.103, 8.498, 7.0], [-4.731, 11.229, 7.0], [6.834, 3.945, 7.0], [4.205, 6.677, 7.0], [1.577, 9.408, 7.0], [5.782, 0.304, 7.0], [10.513, 4.856, 7.0], [7.885, 7.587, 7.0], [5.257, 10.319, 7.0], [9.462, 1.214, 7.0]]}, "structure_after_dft": {"cell_A": [[13.667, 0.0, 0.0], [-6.834, 11.836, 0.0], [0.0, 0.0, 31.603]], "symbols": ["I", "Pb", "I", "I", "Pb", "I", "I", "Pb", "I", "I", "Pb", "I", "I", "Pb", "I", "I", "Pb", "I", "I", "Pb", "I", "I", "Pb", "I", "I", "Pb", "I", "Te", "Te", "Te", "Te", "Te", "Te", "Te", "Te", "Te", "Te", "Te", "Te", "Te", "Ti", "Ti", "Ti", "Ti", "Ti", "Ti", "Ti", "Ti", "Ti", "Ti", "Ti", "Ti", "Ti", "Te", "Te", "Te", "Te", "Te", "Te", "Te", "Te", "Te", "Te", "Te", "Te", "Te", "Te", "Te", "Te", "Te", "Te", "Te", "Te", "Te", "Te", "Te", "Te", "Te", "Te", "Ti", "Ti", "Ti", "Ti", "Ti", "Ti", "Ti", "Ti", "Ti", "Ti", "Ti", "Ti", "Ti", "Te", "Te", "Te", "Te", "Te", "Te", "Te", "Te", "Te", "Te", "Te", "Te", "Te"], "positions_A": [[1.224, 4.987, 24.586], [1.261, 7.634, 22.719], [3.533, 6.322, 20.803], [-1.023, 8.976, 24.58], [-1.031, 11.59, 22.671], [1.256, 10.246, 20.8], [-3.316, 12.884, 24.559], [-3.331, 15.518, 22.677], [-1.064, 14.23, 20.784], [5.753, 4.999, 24.587], [5.781, 7.647, 22.718], [8.06, 6.378, 20.834], [3.515, 8.958, 24.628], [3.506, 11.564, 22.711], [5.768, 10.257, 20.8], [1.23, 12.921, 24.58], [1.209, 15.541, 22.699], [3.466, 14.192, 20.842], [10.34, 5.004, 24.574], [10.362, 7.65, 22.709], [12.668, 6.303, 20.857], [8.085, 8.934, 24.598], [8.069, 11.559, 22.687], [10.376, 10.278, 20.796], [5.806, 12.868, 24.591], [5.788, 15.5, 22.715], [8.053, 14.162, 20.806], [0.005, 0.011, 17.107], [3.676, 0.912, 17.121], [1.037, 3.666, 17.076], [-1.596, 6.37, 17.037], [-4.213, 9.079, 17.086], [7.382, 1.823, 17.097], [4.732, 4.551, 17.111], [2.08, 7.291, 17.102], [-0.539, 10.008, 17.103], [11.056, 2.75, 17.048], [8.426, 5.444, 17.056], [5.785, 8.181, 17.117], [3.164, 10.937, 17.116], [1.583, 1.522, 15.4], [5.261, 2.418, 15.409], [2.635, 5.164, 15.395], [-0.007, 7.894, 15.374], [-2.639, 10.62, 15.401], [8.942, 3.323, 15.354], [6.306, 6.059, 15.393], [3.68, 8.798, 15.419], [1.053, 11.522, 15.406], [-1.045, 4.251, 15.336], [-3.69, 6.974, 15.344], [7.353, 9.708, 15.404], [11.573, 0.601, 15.388], [-0.513, 2.111, 13.685], [3.162, 3.037, 13.712], [0.543, 5.78, 13.679], [-2.107, 8.516, 13.684], [-4.736, 11.232, 13.712], [6.82, 3.939, 13.696], [4.204, 6.687, 13.71], [1.587, 9.414, 13.708], [5.781, 0.302, 13.717], [10.508, 4.852, 13.656], [7.862, 7.594, 13.69], [5.254, 10.311, 13.711], [9.464, 1.192, 13.692], [0.0, 0.0, 10.431], [3.68, 0.91, 10.431], [1.051, 3.642, 10.431], [-1.577, 6.373, 10.431], [-4.205, 9.105, 10.431], [7.359, 1.821, 10.431], [4.731, 4.552, 10.431], [2.103, 7.284, 10.431], [-0.526, 10.015, 10.431], [11.039, 2.731, 10.431], [8.411, 5.463, 10.431], [5.782, 8.194, 10.431], [3.154, 10.926, 10.431], [1.577, 1.518, 8.743], [5.257, 2.428, 8.743], [2.628, 5.159, 8.743], [0.0, 7.891, 8.743], [-2.628, 10.622, 8.743], [8.936, 3.338, 8.743], [6.308, 6.07, 8.743], [3.68, 8.801, 8.743], [1.051, 11.533, 8.743], [-1.051, 4.249, 8.743], [-3.68, 6.98, 8.743], [7.359, 9.712, 8.743], [11.564, 0.607, 8.743], [-0.526, 2.124, 7.036], [3.154, 3.035, 7.036], [0.526, 5.766, 7.036], [-2.103, 8.498, 7.036], [-4.731, 11.229, 7.036], [6.834, 3.945, 7.036], [4.205, 6.677, 7.036], [1.577, 9.408, 7.036], [5.782, 0.304, 7.036], [10.513, 4.856, 7.036], [7.885, 7.587, 7.036], [5.257, 10.319, 7.036], [9.462, 1.214, 7.036]]}}], "run_times": ["starting structure from the learned potential PET-MAD (105 atoms): 47 s on 16 vCPUs (AMD EPYC).", "r²SCAN+rVV10 relaxation in our DFT code (105 atoms): 462 s on 60 vCPUs (AMD EPYC).", "r²SCAN+rVV10 single point in our DFT code (105 atoms): 293 s on 60 vCPUs (Intel Xeon).", "r²SCAN+rVV10 single points on the whole and its two parts in our DFT code (105 atoms): 297 s on 60 vCPUs (Intel Xeon).", "HSE06 run on the free sheet of PbI₂ for its spin–orbit shifts, without the coupling, started from r²SCAN, in our DFT code (3 atoms): 760 s on 16 vCPUs (Intel Xeon).", "HSE06 run on the free sheet of PbI₂ for its spin–orbit shifts, with the coupling, started from r²SCAN, in our DFT code (3 atoms): 3,174 s on 16 vCPUs (Intel Xeon)."]}